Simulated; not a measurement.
{"formula": "Na3PaNp3S8", "space_group": "R-3m", "property": "magnetic ordering temperature, exchange couplings and magnons", "method": {"name": "r²SCAN fit to collinear orders' energies, with a classical Monte Carlo", "program": "The DFT code and UppASD 6.0.2", "known_error": "Our tests had too few crystals with such spins to give its error."}, "notes": ["The Curie–Weiss temperature is much rougher than an ordering temperature, and can have the wrong sign where couplings compete.", "The remaining notes are on the crystal's structure and ground state.", "Few compounds of Pa have been made, so a missing competing phase is likelier than usual.", "A partly filled 5f shell has several states in r²SCAN, and a calculation can end in one that is up to 0.1 eV per atom above the lowest, with another gap and another ranking of the magnetic orders.", "The ground state's moments on protactinium and neptunium are the spins alone, without the orbital moments that spin–orbit coupling brings. The real moments on protactinium and neptunium, and their order, may be quite different, or they may vanish.", "r²SCAN puts the filled 5f levels of protactinium and neptunium too high and the empty ones too low, so the real gap may be much wider than r²SCAN's.", "r²SCAN can choose the wrong magnetic order, or give one to a crystal that really has none."], "caution": "Some of these results are doubtful; see the notes after them.", "structure": {"cell": {"a": 8.221, "c": 19.798}, "sites": [["Na", "9d", 0.5, 0, 0.5], ["Pa", "3a", 0, 0, 0], ["Np", "9e", 0.5, 0, 0], ["S", "6c", 0, 0, 0.2563], ["S", "18h", 0.162, 0.838, 0.075]], "relaxed_in": "r²SCAN", "starting_structure": "a calculated one from the Alexandria database"}, "values": {"curie_temperature_K": null}, "ground_state": {"method": "r²SCAN", "program": "dft", "energy_above_hull_meV_per_atom": 22, "magnetic_order": "ferromagnetic"}, "notes_on_the_results": {"notes": ["The fit is too poor for any of the figures below to be given as a value. Such a misfit comes from couplings of more than two spins, from orbitals that are filled differently in different orders, or from longer couplings than could be fitted.", "The couplings are from the energies of collinear orders, with the relaxed crystal held. 21 runs were made, in cells of up to 30 atoms, of which 6 are left out, for moments that changed their sizes or directions. The k-meshes have 24 to 64 points.", "They are fitted to E = −Σ J e·e over pairs of unit vectors, so a positive J favours parallel spins. There are 7 couplings, out to 8.1 Å, which take in those of longer bonds. Of the couplings, 6 are too small to tell from none, and taken as none. The fit has no separate term for 2 bonds within that reach, the shortest at 8.13 Å, so their couplings are either missing or taken in by others. The fit misses the energies by 13 meV per spin, where those energies span 74 meV per spin. The spins are Pa 1.0 and Np 4.0 μB, by the orders' net moments. Spin–orbit coupling is left out, and the functional describes the f moments of Np and Pa badly, so what follows may be far from the truth.", "The chief couplings in meV, each with the first atom's number of such neighbours: Np–Np +22.3 (4 at 4.11 Å).", "All of one atom's couplings add up to: Pa 0.00, Np +89.4 meV.", "In the model this order is stable against every small turn, so no spiral, canting or other order lies lower.", "In a classical Monte Carlo (UppASD) it orders at 135 K, against 346 K in mean field. In one direction its order has next to no stiffness, since its layers or chains are hardly coupled or since couplings cancel, and a lone layer or chain of such spins never quite orders. So the Monte Carlo's figure is only an estimate: the temperature at which the order spreads across the finite sample that was simulated, or across one of its layers. Whether and where the real crystal orders would depend on its anisotropy and on quantum fluctuations, which are left out. The Curie–Weiss temperature is +339 K for these classical spins.", "Magnons, by UppASD's linear spin-wave theory without anisotropy: their band is 67 meV wide, and some spins twist almost freely, at least in one direction, so no stiffness is given for the long waves.", "With the same couplings, quantum spins that all had one S would have mean-field and Curie–Weiss temperatures (S + 1)/S times as large as these classical ones. But the model's moments differ in size, and if the real spins do too, no such factor holds."]}, "run_times": {"this_property": ["r²SCAN single point, 2 runs (15 atoms, 4×4×4 k-mesh, spin-polarised): 11 min each on 4 vCPUs (Intel Xeon).", "r²SCAN single point, 19 runs (spin-polarised): from 3.1 min (15 atoms, 4×4×4 k-mesh) to 22 min (30 atoms, 24 k-points) on 16 vCPUs, summing to 3.5 h.", "UppASD, classical Heisenberg Monte Carlo temperature scan with the model's ground state and spin waves (4 spins and 6 couplings per cell, supercells of some thousands of spins): 30 s on 16 vCPUs (Intel Xeon).", "Together these used 58 vCPU-hours."]}}